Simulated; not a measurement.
{"material": "amorphous SiO₂/largely crystalline HfO₂ with an oxide layer of Nb, at 10.9×10¹⁴ cations/cm²", "family": "thinner and thicker dipole layers between amorphous silica and largely crystalline hafnia", "design": {"dopant": "Nb", "codopant": null, "share": 50, "cations": 12}, "added_cations_1e14_per_cm2": {"Nb": 10.88}, "method": "Learned potentials made this structure. NEP89 quenched the two films, and PET-MAD relaxed them, and then, with every mass set to 25 u, melted the middle of the stack at 5000 K, held it at 3200 K for 4.5 ps, cooled it to 1400 K in 9 ps and then to 100 K, and relaxed it. r²SCAN at 500 eV (PAW, Γ point, dipole correction) then relaxed it for up to 12 steps, towards 0.12 eV/Å. Atoms tagged 0 stayed where the potentials put them, and those tagged 2 moved as one body. The undoped stacks' and crystalline oxides' values were calculated beforehand in the DFT code, with the same PAW files. A threshold shift is the vacuum step of a blank, which is the same stack with a layer of HfO₂, less this stack's. The blank's layer has as many cations as this one. What HSE06 adds to the blank is taken from a blank with eight. No cell was tested for whether bonds still join the silica to the hafnia.", "check_against_measurements": "At this dose the method failed its check. With La, Al and Y, mean shifts from the blank were 0.37 V off, where predicting no shift gives 0.29, though the three came out in the measured order. From the stack with no layer, which wasn't the check's zero, they were 0.20 V off. The measured values were interpolated or scaled from other doses, and the other elements and quantities are unchecked at this one. No measured shift was compared for Nb.", "limits": "There is no silicon channel, gate metal or fixed charge, and the layer was put at the interface by hand. The potentials have no explicit long-range electrostatics. PET-MAD's energies favour large dipoles more than r²SCAN's do, so it probably exaggerates differences between layers. The slab's free faces can set its gap. The melt's height is fixed by an assumed volume for each oxide, which the added thickness mostly repeats.", "note": "This is one small glass. Its step scatters from glass to glass by 0.6 to 1.2 V, depending on the layer, so only the mean of many is a prediction. A state's shares are as the DFT code divides it among the atoms, and another division would give other shares.", "zero_of_the_shifts": "The blank only adds HfO₂ to HfO₂, which should shift nothing, yet its vacuum step lies 0.41 ± 0.05 V from that of the stack with no layer, for an unknown cause. So the zero of these shifts is unsure by about that much, and those from the blank were mostly more negative than the measured ones.", "threshold_shift_of_all_cells_V": {"mean": -0.447, "standard_error": 0.063, "cells": 127, "mean_from_the_stack_with_no_layer": -0.03}, "r2SCAN": {"vacuum_step_hafnia_less_silica_eV": -1.437, "slab_gap_eV": 3.441, "highest_filled_state_shares": {"O": 0.96, "Si": 0.0, "Hf": 0.03, "Nb": 0.01}, "lowest_empty_state_shares": {"O": 0.3, "Si": 0.01, "Hf": 0.02, "Nb": 0.67}, "threshold_shift_V": -0.29, "largest_force_left_eV_per_angstrom": 0.101, "dopants": {"Nb": {"effective_coordination_number": 4.82, "oxygen_bond_angstrom": 1.923, "share_of_its_oxygens_on_Si": 0.2, "share_of_its_oxygens_on_Hf": 0.48}}, "Si_O_Si_bridges": 43, "oxygens_on_one_Si": 10, "O_O_bonds": 0}, "structure_from_the_learned_potentials": {"cell_angstrom": [10.5, 10.5, 31.0], "elements": "O O O Si O Si Si Si Si O O O Si O O Si O O Si O Si O O Si O Si O Si O Si O O O O O Si O O Si O Si O O O O O O Si O O O O O O O Si O Si Si Si Si O Si O O O O O Si O O O O Hf O Hf Hf O O O O O O O O O Hf Hf O O O Hf O Hf O O O O Hf O Hf O O O Hf O Hf Hf O O O O Hf Hf Hf O Hf Hf O Hf O O O Hf Hf Hf O O O Hf O Hf O O O O O O O O Hf O O O Nb Nb Nb O Nb O O Nb O O O O O O O O O O Nb O Nb O O O Nb O O O O Nb Nb O O O O Nb O O O O O Nb", "tags": "101001111001011111000011000010001111110101010010000100011110101101010100221221221222211121211122222122112111212212211112111122121221112121111222111111111111111111111111111111111111111111", "positions_angstrom": [[2.667, 5.296, 10.028], [8.64, 5.703, 7.349], [2.576, 9.936, 8.81], [5.654, 4.928, 6.539], [6.681, 10.021, 8.649], [6.281, 1.134, 8.937], [9.174, 3.451, 13.531], [3.349, 4.991, 11.446], [1.523, 4.767, 9.024], [6.353, 4.644, 7.986], [8.553, 8.902, 7.231], [1.512, 2.244, 12.32], [1.719, 0.686, 8.33], [5.414, 1.396, 12.373], [9.876, 6.125, 10.829], [1.112, 8.646, 11.482], [3.94, 8.092, 10.022], [1.36, 10.228, 11.66], [2.967, 1.622, 5.761], [2.766, 3.223, 5.45], [8.082, 9.222, 8.728], [2.188, 3.916, 7.819], [10.033, 8.371, 11.845], [0.901, 1.213, 11.231], [8.873, 7.211, 5.202], [7.969, 4.474, 8.196], [9.904, 9.843, 5.19], [2.728, 4.519, 6.404], [7.422, 2.909, 16.714], [0.227, 0.651, 5.731], [0.451, 7.987, 6.572], [4.494, 1.259, 5.268], [5.169, 8.75, 12.149], [9.129, 10.162, 9.545], [8.289, 4.44, 9.735], [2.65, 8.394, 9.124], [1.348, 1.482, 9.686], [4.398, 6.208, 11.743], [8.563, 2.838, 5.808], [3.931, 3.496, 11.448], [8.208, 5.837, 5.778], [7.562, 10.4, 11.825], [2.876, 1.287, 7.355], [7.603, 1.655, 9.781], [8.455, 3.114, 7.422], [5.592, 3.574, 5.674], [2.447, 7.986, 12.226], [9.53, 8.482, 6.018], [0.432, 0.506, 7.347], [6.58, 5.996, 5.731], [1.726, 0.815, 5.069], [1.28, 8.119, 9.956], [4.114, 5.325, 6.665], [0.811, 6.047, 8.358], [7.326, 1.817, 5.393], [8.907, 7.397, 11.113], [6.309, 0.955, 14.806], [5.303, 2.628, 11.35], [3.972, 7.807, 11.616], [1.43, 6.865, 7.106], [8.508, 0.636, 10.697], [1.761, 5.754, 5.955], [9.631, 4.564, 10.614], [0.4, 3.945, 9.839], [8.563, 4.352, 5.122], [6.37, 3.806, 11.788], [5.712, 1.647, 7.506], [8.156, 7.905, 9.733], [5.797, 2.002, 5.936], [5.278, 4.814, 17.755], [2.737, 7.598, 7.736], [9.898, 2.016, 5.427], [8.18, 3.088, 24.118], [9.654, 10.087, 25.502], [3.213, 8.459, 18.511], [9.656, 3.088, 25.502], [1.817, 8.337, 24.399], [6.874, 6.667, 20.436], [0.45, 4.836, 25.87], [2.93, 6.587, 24.115], [1.496, 4.836, 22.264], [5.651, 6.589, 23.921], [8.509, 1.339, 25.931], [3.258, 4.838, 25.929], [8.178, 6.591, 24.119], [8.128, 5.032, 18.516], [5.391, 3.138, 21.74], [3.768, 10.283, 17.993], [0.449, 8.338, 25.873], [6.371, 3.89, 20.045], [5.65, 10.088, 23.921], [5.428, 10.211, 21.747], [6.678, 8.873, 14.427], [2.755, 8.275, 20.488], [0.403, 3.087, 23.914], [5.698, 1.337, 25.878], [2.932, 3.088, 24.114], [8.509, 8.34, 25.931], [4.404, 3.086, 25.505], [3.101, 6.569, 16.652], [7.067, 1.339, 24.406], [3.256, 1.338, 25.928], [6.901, 9.864, 20.373], [1.681, 10.017, 20.458], [7.068, 4.838, 24.405], [9.545, 1.24, 21.972], [8.214, 1.072, 20.354], [2.73, 1.421, 20.632], [0.401, 10.086, 23.916], [9.728, 1.468, 18.923], [0.401, 6.588, 23.916], [8.51, 4.84, 25.93], [0.196, 6.557, 21.82], [7.065, 8.339, 24.408], [1.819, 4.836, 24.399], [1.505, 1.344, 22.282], [5.409, 6.603, 21.803], [2.745, 4.754, 20.579], [8.789, 3.139, 20.543], [4.401, 10.087, 25.506], [1.507, 8.282, 22.285], [6.792, 1.417, 22.041], [8.18, 8.198, 18.653], [8.166, 1.393, 15.698], [1.818, 1.338, 24.398], [9.654, 6.588, 25.502], [9.352, 9.825, 20.301], [5.698, 4.837, 25.875], [4.245, 1.369, 22.095], [4.401, 6.586, 25.505], [5.653, 3.087, 23.92], [0.212, 10.026, 21.835], [8.017, 7.107, 16.273], [6.821, 4.84, 22.257], [3.256, 8.338, 25.927], [4.296, 8.399, 21.792], [0.449, 1.338, 25.87], [6.797, 8.326, 22.291], [5.273, 9.87, 16.723], [1.603, 6.596, 20.362], [10.494, 3.061, 21.85], [2.929, 10.088, 24.115], [8.178, 10.089, 24.118], [5.697, 8.338, 25.88], [4.378, 6.43, 18.011], [6.818, 8.738, 16.263], [8.089, 8.313, 20.686], [2.708, 4.95, 18.512], [1.642, 5.301, 17.01], [5.172, 1.83, 9.917], [9.333, 6.555, 20.166], [6.812, 5.355, 12.916], [0.163, 6.482, 17.326], [8.618, 1.999, 13.882], [2.882, 0.313, 16.227], [9.791, 1.327, 11.351], [2.107, 4.535, 15.388], [2.24, 4.954, 12.641], [6.786, 1.637, 19.055], [7.718, 6.88, 12.106], [3.4, 2.459, 14.417], [4.226, 0.006, 19.991], [6.02, 10.204, 13.068], [2.225, 1.193, 18.529], [1.928, 3.48, 13.754], [9.366, 3.801, 11.974], [5.743, 7.515, 17.494], [5.667, 5.806, 14.098], [4.298, 1.012, 15.272], [4.794, 1.969, 17.214], [4.159, 6.481, 20.033], [1.363, 3.108, 20.368], [8.063, 10.056, 16.541], [0.54, 1.864, 17.776], [8.826, 6.637, 17.875], [4.242, 4.888, 22.025], [0.594, 3.705, 17.507], [0.109, 3.584, 14.261], [9.45, 8.231, 22.098], [6.1, 3.03, 18.025], [9.459, 4.903, 22.025], [10.201, 1.327, 16.226], [4.239, 10.238, 13.96], [3.934, 3.066, 20.25], [8.141, 4.595, 14.055], [8.023, 4.891, 20.568]]}, "structure_after_r2SCAN": {"cell_angstrom": [10.5, 10.5, 31.0], "elements": "O O O Si O Si Si Si Si O O O Si O O Si O O Si O Si O O Si O Si O Si O Si O O O O O Si O O Si O Si O O O O O O Si O O O O O O O Si O Si Si Si Si O Si O O O O O Si O O O O Hf O Hf Hf O O O O O O O O O Hf Hf O O O Hf O Hf O O O O Hf O Hf O O O Hf O Hf Hf O O O O Hf Hf Hf O Hf Hf O Hf O O O Hf Hf Hf O O O Hf O Hf O O O O O O O O Hf O O O Nb Nb Nb O Nb O O Nb O O O O O O O O O O Nb O Nb O O O Nb O O O O Nb Nb O O O O Nb O O O O O Nb", "tags": "101001111001011111000011000010001111110101010010000100011110101101010100221221221222211121211122222122112111212212211112111122121221112121111222111111111111111111111111111111111111111111", "positions_angstrom": [[2.608, 5.257, 10.077], [8.64, 5.703, 7.349], [2.58, 9.937, 8.814], [5.654, 4.928, 6.539], [6.681, 10.021, 8.649], [6.269, 1.126, 8.94], [9.159, 3.409, 13.539], [3.323, 4.947, 11.475], [1.497, 4.752, 9.023], [6.353, 4.644, 7.986], [8.553, 8.902, 7.231], [1.485, 2.224, 12.328], [1.719, 0.686, 8.33], [5.307, 1.304, 12.377], [9.866, 6.096, 10.814], [1.085, 8.614, 11.48], [3.918, 8.061, 10.026], [1.338, 10.194, 11.672], [2.967, 1.622, 5.761], [2.766, 3.223, 5.45], [8.082, 9.222, 8.728], [2.188, 3.916, 7.819], [10.009, 8.33, 11.844], [0.877, 1.18, 11.244], [8.873, 7.211, 5.202], [7.969, 4.474, 8.196], [9.904, 9.843, 5.19], [2.728, 4.519, 6.404], [7.351, 2.853, 16.742], [0.227, 0.651, 5.731], [0.451, 7.987, 6.572], [4.494, 1.259, 5.268], [5.133, 8.702, 12.157], [9.117, 10.157, 9.563], [8.257, 4.424, 9.742], [2.638, 8.393, 9.124], [1.332, 1.457, 9.7], [4.379, 6.164, 11.74], [8.563, 2.838, 5.808], [3.896, 3.448, 11.463], [8.208, 5.837, 5.778], [7.528, 10.377, 11.853], [2.876, 1.287, 7.355], [7.582, 1.639, 9.803], [8.455, 3.114, 7.422], [5.592, 3.574, 5.674], [2.415, 7.938, 12.218], [9.53, 8.482, 6.018], [0.432, 0.506, 7.347], [6.58, 5.996, 5.731], [1.726, 0.815, 5.069], [1.26, 8.122, 9.944], [4.114, 5.325, 6.665], [0.811, 6.047, 8.358], [7.326, 1.817, 5.393], [8.885, 7.36, 11.104], [6.259, 0.906, 14.813], [5.255, 2.557, 11.372], [3.941, 7.755, 11.614], [1.43, 6.865, 7.106], [8.478, 0.616, 10.721], [1.761, 5.754, 5.955], [9.607, 4.534, 10.611], [0.36, 3.918, 9.807], [8.563, 4.352, 5.122], [6.346, 3.7, 11.818], [5.712, 1.647, 7.506], [8.146, 7.898, 9.73], [5.797, 2.002, 5.936], [5.184, 4.765, 17.851], [2.737, 7.598, 7.736], [9.898, 2.016, 5.427], [8.032, 3.038, 24.205], [9.506, 10.036, 25.59], [3.147, 8.425, 18.594], [9.507, 3.037, 25.59], [1.668, 8.286, 24.486], [6.747, 6.606, 20.518], [0.301, 4.785, 25.957], [2.781, 6.536, 24.202], [1.362, 4.78, 22.34], [5.502, 6.538, 24.008], [8.36, 1.288, 26.018], [3.109, 4.787, 26.016], [8.03, 6.54, 24.206], [8.008, 4.966, 18.618], [5.261, 3.079, 21.823], [3.708, 10.244, 18.06], [0.301, 8.287, 25.96], [6.257, 3.815, 20.136], [5.501, 10.037, 24.009], [5.302, 10.166, 21.824], [6.611, 8.818, 14.47], [2.64, 8.212, 20.56], [0.255, 3.036, 24.002], [5.55, 1.286, 25.965], [2.784, 3.037, 24.201], [8.361, 8.289, 26.018], [4.255, 3.036, 25.592], [2.966, 6.518, 16.732], [6.919, 1.288, 24.494], [3.108, 1.288, 26.015], [6.791, 9.813, 20.464], [1.576, 9.959, 20.549], [6.92, 4.788, 24.492], [9.418, 1.178, 22.058], [8.111, 1.014, 20.428], [2.611, 1.363, 20.713], [0.252, 10.036, 24.003], [9.652, 1.391, 19.026], [0.253, 6.537, 24.003], [8.362, 4.789, 26.017], [0.075, 6.497, 21.903], [6.917, 8.288, 24.495], [1.67, 4.785, 24.486], [1.374, 1.291, 22.36], [5.286, 6.547, 21.882], [2.626, 4.694, 20.657], [8.703, 3.084, 20.624], [4.252, 10.036, 25.593], [1.38, 8.222, 22.364], [6.658, 1.379, 22.106], [8.065, 8.12, 18.742], [8.099, 1.344, 15.723], [1.669, 1.287, 24.486], [9.506, 6.537, 25.589], [9.246, 9.758, 20.384], [5.55, 4.786, 25.962], [4.103, 1.308, 22.193], [4.253, 6.535, 25.592], [5.505, 3.036, 24.008], [0.094, 9.971, 21.918], [7.906, 7.033, 16.361], [6.69, 4.789, 22.343], [3.108, 8.287, 26.014], [4.176, 8.355, 21.858], [0.301, 1.288, 25.957], [6.672, 8.263, 22.369], [5.202, 9.827, 16.764], [1.487, 6.541, 20.44], [10.371, 3.005, 21.932], [2.78, 10.037, 24.202], [8.029, 10.038, 24.205], [5.549, 8.287, 25.967], [4.26, 6.38, 18.088], [6.739, 8.675, 16.306], [7.971, 8.25, 20.777], [2.602, 4.892, 18.588], [1.543, 5.212, 17.074], [5.145, 1.794, 9.919], [9.209, 6.48, 20.269], [6.8, 5.28, 12.899], [0.04, 6.372, 17.398], [8.597, 1.961, 13.916], [2.828, 0.264, 16.285], [9.767, 1.294, 11.379], [2.086, 4.367, 15.512], [2.267, 4.927, 12.722], [6.726, 1.591, 19.084], [7.702, 6.819, 12.089], [3.386, 2.376, 14.411], [4.143, -0.021, 20.063], [5.976, 10.143, 13.089], [2.135, 1.12, 18.602], [1.918, 3.426, 13.787], [9.34, 3.778, 11.978], [5.612, 7.457, 17.541], [5.647, 5.722, 14.07], [4.249, 0.931, 15.317], [4.731, 1.919, 17.265], [4.044, 6.43, 20.112], [1.245, 3.05, 20.449], [7.969, 10.0, 16.584], [0.446, 1.787, 17.857], [8.714, 6.559, 17.957], [4.113, 4.837, 22.104], [0.493, 3.627, 17.612], [0.09, 3.562, 14.264], [9.315, 8.163, 22.192], [6.033, 2.988, 18.072], [9.322, 4.85, 22.138], [10.114, 1.263, 16.305], [4.2, 10.151, 14.014], [3.812, 3.007, 20.339], [8.117, 4.548, 14.062], [7.908, 4.828, 20.675]]}, "run_times": ["melt and quench of 2 cells with the learned potential PET-MAD, 64 runs (186 atoms): 3,165 to 6,610 s each on 4 vCPUs (AMD EPYC, Intel Xeon).", "r²SCAN relaxation, 128 runs (186 atoms): 113 to 1,153 s each on 16 vCPUs (AMD EPYC, Intel Xeon).", "HSE06 single point, 4 runs (186 atoms): 591 to 1,228 s each on 16 vCPUs (AMD EPYC, Intel Xeon)."]}